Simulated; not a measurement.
{"title": "On HfF₄(-111), one Hf atom takes 1 hfac in exchange for the surface's halide", "sort": "ligand exchange", "process": "A model of a step in thermal atomic layer etching. Materials and reagents are varied systematically, so this pair needn't be a known or workable etch.", "surface": "HfF₄(-111). The reacting atom is one of the top Hf atoms, chosen for its low coordination. It starts with 6 F as neighbours, of which 2 F are terminal.", "notation": "Each energy is that of its equation's right side less the left, so it's negative where energy is released. What isn't in square brackets is a gas. hfac is hexafluoroacetylacetonate.", "series": [{"series": "On fluorides and fluorinated surfaces, a metal atom takes 1 hfac in exchange for the surface's halide", "what_changes": "the surface", "here": "HfF₄(-111)"}, {"series": "On surfaces of HfF₄, a metal atom takes 1 hfac in exchange for the surface's halide", "what_changes": "the face or the site", "here": "HfF₄(-111)"}, {"series": "On HfF₄(-111), one Hf atom takes 1 of an anionic ligand in exchange for the surface's halide", "what_changes": "the ligand", "here": "hfac"}, {"series": "On HfF₄(-111), one Hf atom takes one hfac after another", "what_changes": "their number", "here": 1}], "method": {"slab": "The slab was cut from the crystal, at r²SCAN+rVV10's lattice, as a stoichiometric and nonpolar one whose ending the learned potential PET-MAD chose. Both its sides were relaxed in r²SCAN+rVV10 before its lowest atoms were held. For this record DFT relaxed all but the 69 held atoms of the slab's 195 (Hf₃₉F₁₅₆), in a periodic cell of 12.51 by 15.25 Å at 111° (1.78 nm²) that is 35 Å high.", "dft": "Plane-wave PAW DFT in our DFT code, with a cutoff of 570 eV (around which the plane waves fade out), the Γ point alone, Gaussian smearing of 0.02 eV and a dipole correction. Each gas is one molecule in a box, at the same cutoff. Structures were converged on r²SCAN+rVV10's own forces, to 0.03 eV/Å unless a doubt says otherwise, by our optimiser, in which a learned potential only chooses the next point. Each energy is then a single point with a search for lower electronic states, magnetic ones included. The values in HSE06-D3(BJ), rev-vdW-DF2, RPBE and ωB97M-V are such single points on r²SCAN+rVV10's structures, and not those methods' own minima or saddles. RPBE has no dispersion term, so can put a state that dispersion binds, as it does a large adsorbed molecule, far too high.", "search": "Each changed surface was searched with the potential PET-MAD-S 1.6, learned from r²SCAN without spin, with D3(BJ) added, in 144 to 480 relaxations from random starts, short hot dynamics, ligands placed anew and hops of anions. Only forms in which every ligand is whole and bonded to the reacting atom, and no other metal atom has moved by over 1.6 Å, were counted. Those counts include a deeper search, from new starts and with more moves of anions, for the surface without its Hf atom and 4 F. The vacancy was also searched without the limit on moves, which gained 0.1 eV at most. Molecules' shapes and spins were searched with the learned potential OrbMol-v2. DFT relaxed the lowest one or few of each, and its own lowest is given. A lower form may exist.", "crystal": "The bulk crystal is HfF₄ in the space group C2/c, relaxed in r²SCAN+rVV10, with a 3×3×4 mesh of k-points."}, "known_errors": ["This sort missed our check against the temperatures at which chlorosilanes and TiCl₄ begin to etch fluoride powders, which tests only an order. Over 17 cases, the energy of an atom's whole removal from one flat face in r²SCAN+rVV10 put 28 of 38 like pairs (74%) in the measured order, where the mark was 75% and chance gives 50%. Those cases rest on seven slabs, and no other ligand or sort of surface was tested.", "A search with twice the effort and another seed led DFT to a form of one of the changed surfaces over 0.1 eV lower in 11 of 46 repeated cases (by up to 1.33 eV). Those repeats were made without any deeper search. On halides, slabs with 1.5 to 2.1 times the atoms changed 12 cases' energies by 0.076 eV on average (2.1% of their mean size), and by at most 0.22. VASP, on the same structures and where it found the same total moments, changed 26 cases' energies by 0.035 eV on average (1.3% of their mean size), and by at most 0.18. A finer k-mesh changed 24 cases' energies by 0.007 eV on average (0.2% of their mean size), and by at most 0.08.", "With two or more ligands on the atom, one search alone can miss a far lower form. ", "Molecules and crystals passed our check of the changes between like cases, against measured or tabulated enthalpies, which include the vibrations that these energies lack. r²SCAN+rVV10's mean errors, with their shares of the enthalpies' mean size, were 0.17 eV (5%) for 19 sublimations of halides, 0.10 eV (9%) for 13 gaseous dimers and adducts, 0.31 eV (33%) for 9 gas reactions that each exchange two to four F for Cl (half of it from InF₃ alone) and 0.33 eV (35%) for 4 reactions that form gaseous acetylacetonates. In the first two groups its values mostly lie above the enthalpies. On r²SCAN+rVV10's structures the four shares were 4, 8, 50 and 52% in HSE06-D3(BJ); 11, 10, 39 and 46% in rev-vdW-DF2; 43, 42, 41 and 53% in RPBE; 4, 5, 35 and 24% in ωB97M-V.", "Energies are electronic ones, extrapolated to no smearing, with no zero-point, thermal or entropy terms and no spin–orbit coupling. They hold for this slab and coverage, and the slab's size wasn't varied for this case.", "These are differences between minima. No barrier was calculated, nor any decomposition of the ligands, and each gas is the one written molecule, though some would condense or form larger ones."], "values": [{"quantity": "energy to take up the last ligand from its acid", "definition": "[the starting surface] + Hhfac → [the surface with 1 hfac on its Hf atom and 1 F fewer] + HF", "eV": {"r²SCAN+rVV10": -0.62, "HSE06-D3(BJ)": -0.47, "rev-vdW-DF2": -0.32, "RPBE": 0.65, "ωB97M-V": -0.64}, "agreement": "The 4 methods with dispersion agree on the sign, and span 0.32 eV, or 52% of r²SCAN+rVV10's value. RPBE, without dispersion, has the opposite sign to r²SCAN+rVV10."}, {"quantity": "energy for the atom to leave with its ligands", "definition": "[the surface with 1 hfac on its Hf atom and 1 F fewer] → [the surface without its Hf atom and 4 F] + HfF₃(hfac)", "eV": {"r²SCAN+rVV10": 3.45, "HSE06-D3(BJ)": 3.15, "rev-vdW-DF2": 2.66, "RPBE": 0.72, "ωB97M-V": 3.42}, "agreement": "The 4 methods with dispersion agree on the sign, and span 0.79 eV, or 23% of r²SCAN+rVV10's value. RPBE, without dispersion, has the same sign as r²SCAN+rVV10."}, {"quantity": "energy for the atom to leave as its plain halide", "definition": "[the starting surface] → [the surface without its Hf atom and 4 F] + HfF₄", "eV": {"r²SCAN+rVV10": 2.96, "HSE06-D3(BJ)": 2.79, "rev-vdW-DF2": 2.35, "RPBE": 1.16, "ωB97M-V": 2.95}, "agreement": "The 4 methods with dispersion agree on the sign, and span 0.61 eV, or 21% of r²SCAN+rVV10's value. RPBE, without dispersion, has the same sign as r²SCAN+rVV10."}, {"quantity": "energy of the whole removal from this site", "definition": "[the starting surface] + Hhfac → [the surface without its Hf atom and 4 F] + HfF₃(hfac) + HF", "eV": {"r²SCAN+rVV10": 2.83, "HSE06-D3(BJ)": 2.68, "rev-vdW-DF2": 2.34, "RPBE": 1.36, "ωB97M-V": 2.77}, "agreement": "The 4 methods with dispersion agree on the sign, and span 0.49 eV, or 17% of r²SCAN+rVV10's value. RPBE, without dispersion, has the same sign as r²SCAN+rVV10."}, {"quantity": "energy of the whole removal from the bulk crystal", "definition": "[one Hf atom's share of the bulk crystal] + Hhfac → HfF₃(hfac) + HF", "eV": {"r²SCAN+rVV10": 2.59, "HSE06-D3(BJ)": 2.27, "rev-vdW-DF2": 1.96, "RPBE": 0.69, "ωB97M-V": 2.6}, "agreement": "The 4 methods with dispersion agree on the sign, and span 0.64 eV, or 25% of r²SCAN+rVV10's value. RPBE, without dispersion, has the same sign as r²SCAN+rVV10."}], "states": {"about": "All of these are r²SCAN+rVV10's, unless a key names another method. An atom's number is its place in the cell, and a bonded neighbour is any atom within about 1.3 times the sum of the covalent radii. A slab's gap and edges are those of the whole thin slab at its k-points, surface states and underside included, so they aren't the material's own. Where a molecule has no bound empty level, its LUMO is a state of its box. The dipole is the whole cell's, and is positive where its positive end is on top. Numbers differ from state to state. Positions are those of the reacting atom, its ligands and their bonded neighbours, or of the atoms around a vacancy, with the vacuum along +z.", "each": [{"state": "the starting surface", "formula": "Hf₃₉F₁₅₆", "bonded_neighbours_Å": {"Hf13": "F174 1.88, F175 1.88, F153 2.07, F76 2.08, F77 2.09, F82 2.13"}, "bonds_that_tie_it_to_the_surface_Å": {"Hf13": [2.07, 2.08, 2.09, 2.13]}, "bader_charges_e": {"Hf13": 2.89}, "gap_eV": {"r²SCAN+rVV10": 6.02, "HSE06-D3(BJ)": 7.61}, "band_edges_from_the_vacuum_eV": {"r²SCAN+rVV10": {"highest_filled": -10.51, "lowest_empty": -4.49}, "HSE06-D3(BJ)": {"highest_filled": -11.7, "lowest_empty": -4.09}}, "dipole_e_Å": -0.11, "positions_Å": "Hf13 6.33 10.29 19.48; F76 5.63 12.05 18.63; F77 7.32 10.35 17.64; F82 4.81 9.64 18.13; F153 6.89 8.31 19.21; F174 7.81 11.00 20.38; F175 5.08 10.06 20.86"}, {"state": "the surface with 1 hfac on its Hf atom and 1 F fewer", "formula": "Hf₃₉C₅HO₂F₁₆₁", "other_starts_relaxed_by_dft_lie_higher_by_eV": [0.02, 0.02], "bonded_neighbours_Å": {"Hf13": "F174 1.88, F82 2.10, F77 2.11, F153 2.12, F76 2.15, O195 2.07, O207 2.12"}, "bonds_that_tie_it_to_the_surface_Å": {"Hf13": [2.1, 2.11, 2.12, 2.15]}, "ligands'_bonds_to_metal_atoms_Å": ["hfac: O195–Hf13 2.07, O207–Hf13 2.12"], "rise_from_its_starting_place_Å": 0.05, "bader_charges_e": {"Hf13": 2.88, "O195": -1.22, "O207": -1.2, "sum over the ligands": -0.64}, "gap_eV": {"r²SCAN+rVV10": 3.56, "HSE06-D3(BJ)": 4.42}, "band_edges_from_the_vacuum_eV": {"r²SCAN+rVV10": {"highest_filled": -8.29, "lowest_empty": -4.72}, "HSE06-D3(BJ)": {"highest_filled": -8.82, "lowest_empty": -4.4}}, "dipole_e_Å": 0.37, "positions_Å": "Hf13 6.27 10.25 19.52; F76 5.61 12.04 18.54; F77 7.28 10.43 17.68; F82 4.81 9.55 18.20; F153 6.89 8.30 18.98; F174 4.80 10.64 20.62; O195 7.86 11.45 20.11; C196 8.86 11.26 20.87; C197 9.87 12.41 20.84; F198 10.00 12.87 19.59; F199 9.43 13.39 21.62; F200 11.08 12.02 21.27; C201 9.06 10.20 21.73; C202 8.05 9.25 21.88; C203 8.25 8.07 22.85; F204 7.12 7.81 23.51; F205 9.22 8.32 23.73; F206 8.59 7.00 22.13; O207 6.96 9.25 21.26; H208 9.97 10.14 22.31"}, {"state": "Hhfac", "formula": "C₅H₂O₂F₆", "bonded_neighbours_Å": {"H1": "O14 1.01"}, "bader_charges_e": {"H1": 0.65, "O14": -1.16}}, {"state": "HF", "formula": "HF", "bonded_neighbours_Å": {"H1": "F2 0.92"}, "bader_charges_e": {"H1": 0.72, "F2": -0.72}}, {"state": "the surface without its Hf atom and 4 F", "formula": "Hf₃₈F₁₅₂", "other_starts_relaxed_by_dft_lie_higher_by_eV": [0.0, 0.03, 0.03, 0.12], "bonded_neighbours_Å": {"F170": "Hf32 2.03, Hf9 2.42", "F75": "Hf35 2.17, Hf11 2.18", "Hf9": "8 F at 1.87 to 2.57", "Hf35": "F174 1.87, F149 2.04, F161 2.04, F155 2.13, F139 2.15, F75 2.17, F152 2.21", "Hf32": "F170 2.03, F152 2.04, F79 2.04, F80 2.07, F73 2.10, F154 2.11, F142 2.14", "F149": "Hf35 2.04, Hf20 2.21", "Hf20": "8 F at 1.90 to 2.27"}, "gap_eV": {"r²SCAN+rVV10": 6.05, "HSE06-D3(BJ)": 7.62}, "dipole_e_Å": 0.03, "positions_Å": "Hf9 4.80 12.93 17.19; Hf20 10.87 8.55 17.15; Hf32 4.08 8.89 16.50; Hf35 7.25 6.85 17.81; F75 7.18 8.93 17.17; F149 9.14 7.55 18.10; F170 4.79 10.53 17.47"}, {"state": "HfF₃(hfac)", "formula": "HfC₅HO₂F₉", "other_starts_relaxed_by_dft_lie_higher_by_eV": [0.0], "bonded_neighbours_Å": {"Hf1": "F4 1.89, F3 1.89, F2 1.90, O17 2.11, O5 2.18"}, "bader_charges_e": {"Hf1": 2.79, "F2": -0.7, "F3": -0.69, "F4": -0.69, "O5": -1.22, "O17": -1.23}, "homo_lumo_gap_eV": {"r²SCAN+rVV10": 3.58, "HSE06-D3(BJ)": 4.43}, "positions_Å": "Hf1 10.04 11.25 8.16; F2 9.08 12.62 9.05; F3 9.76 11.74 6.36; F4 11.80 11.60 8.76; O5 10.71 9.30 7.46; C6 10.38 8.11 7.67; C7 11.19 7.07 6.89; F8 12.49 7.19 7.19; F9 11.04 7.28 5.58; F10 10.81 5.82 7.17; C11 9.35 7.70 8.52; C12 8.62 8.64 9.22; C13 7.49 8.21 10.16; F14 7.35 6.88 10.20; F15 7.75 8.64 11.40; F16 6.34 8.74 9.76; O17 8.78 9.90 9.17; H18 9.13 6.65 8.64"}, {"state": "HfF₄", "formula": "HfF₄", "bonded_neighbours_Å": {"Hf1": "F5 1.89, F2 1.89, F4 1.89, F3 1.89"}, "bader_charges_e": {"Hf1": 2.78, "F5": -0.69}}]}, "run_times": ["r²SCAN+rVV10 relaxation in our DFT code, with the learned potential PET-MAD choosing the steps, 14 runs (190 to 208 atoms): 114 to 1,067 s each on 16 vCPUs (AMD EPYC, Intel Xeon).", "r²SCAN+rVV10 single point in our DFT code, with a search for lower electronic states, 14 runs (190 to 208 atoms): 252 to 1,193 s each on 16 vCPUs (AMD EPYC, Intel Xeon).", "search for low forms with the learned potential PET-MAD and D3(BJ), 6 runs (190 to 208 atoms): 4,621 to 8,924 s each on 16 vCPUs (AMD EPYC).", "rev-vdW-DF2 single point in our DFT code, with a search for lower electronic states, 4 runs (190 to 208 atoms): 109 to 279 s each on 16 vCPUs (AMD EPYC, Intel Xeon).", "RPBE single point in our DFT code, with a search for lower electronic states, 4 runs (190 to 208 atoms): 137 to 234 s each on 16 vCPUs (AMD EPYC, Intel Xeon).", "HSE06-D3(BJ) single point in our DFT code, with a search for lower electronic states, 2 runs (195 to 208 atoms): 31 to 35 s each on one H200.", "ωB97M-V single point in our DFT code, with a search for lower electronic states, 2 runs (195 to 208 atoms): 111 to 129 s each on one H200.", "search for a molecule's low forms with the learned potential OrbMol-v2, 4 runs (2 to 18 atoms): 16 to 82 s each on 8 vCPUs (AMD EPYC, Intel Xeon).", "r²SCAN+rVV10 relaxation of a molecule in our DFT code, with the learned potential OrbMol-v2 choosing the steps, 5 runs (2 to 18 atoms): 12 to 83 s each on 16 vCPUs (AMD EPYC).", "r²SCAN+rVV10 single point of a molecule in our DFT code, with a search for lower electronic states, 3 runs (15 to 18 atoms): 29 to 59 s each on 16 vCPUs (AMD EPYC).", "rev-vdW-DF2 single point of a molecule in our DFT code, with a search for lower electronic states, 2 runs (15 to 18 atoms): 20 to 29 s each on 16 vCPUs (AMD EPYC).", "RPBE single point of a molecule in our DFT code, with a search for lower electronic states, 2 runs (15 to 18 atoms): 13 to 22 s each on 16 vCPUs (AMD EPYC).", "HSE06-D3(BJ) single point of a molecule in our DFT code, with a search for lower electronic states, 3 runs (5 to 18 atoms): 11 to 19 s each on one H200.", "ωB97M-V single point of a molecule in our DFT code, with a search for lower electronic states, 2 runs (15 to 18 atoms): 22 to 31 s each on one H200.", "r²SCAN+rVV10 single point of a molecule in our DFT code, with a search for lower electronic states, 2 runs (2 to 5 atoms): 32 to 57 s each on 8 vCPUs (AMD EPYC).", "rev-vdW-DF2 single point of a molecule in our DFT code, with a search for lower electronic states, 2 runs (2 to 5 atoms): 18 to 22 s each on 8 vCPUs (AMD EPYC).", "RPBE single point of a molecule in our DFT code, with a search for lower electronic states, 2 runs (2 to 5 atoms): 9 to 11 s each on 8 vCPUs (AMD EPYC).", "HSE06-D3(BJ) single point of a molecule in our DFT code, with a search for lower electronic states (2 atoms): 19 s on 8 vCPUs (AMD EPYC).", "ωB97M-V single point of a molecule in our DFT code, with a search for lower electronic states (2 atoms): 66 s on 8 vCPUs (AMD EPYC).", "HSE06-D3(BJ) single point in our DFT code, with a search for lower electronic states, 2 runs (190 atoms): 33 to 35 s each on one H100.", "ωB97M-V single point in our DFT code, with a search for lower electronic states, 2 runs (190 atoms): 108 to 123 s each on one H100.", "ωB97M-V single point of a molecule in our DFT code, with a search for lower electronic states (5 atoms): 17 s on one H100.", "r²SCAN+rVV10 single point of the bulk crystal in our DFT code, with a search for lower electronic states (30 atoms): 32 s on 16 vCPUs (AMD EPYC).", "rev-vdW-DF2 single point of the bulk crystal in our DFT code, with a search for lower electronic states (30 atoms): 13 s on 16 vCPUs (AMD EPYC).", "RPBE single point of the bulk crystal in our DFT code, with a search for lower electronic states (30 atoms): 12 s on 16 vCPUs (AMD EPYC).", "HSE06-D3(BJ) single point of the bulk crystal in our DFT code, with a search for lower electronic states (30 atoms): 26 s on one H200.", "ωB97M-V single point of the bulk crystal in our DFT code, with a search for lower electronic states (30 atoms): 43 s on one H200."]}